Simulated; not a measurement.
{"step": "SiHF3* → SiHF2* + F*", "face": "δ-Ni₂Si(100)", "about": "Part of a network of reactions for the thermal atomic layer deposition of Ni2Si on itself. The slab was cut from the crystal at rev-vdW-DF2's lattice (a = 5.016, b = 3.715, c = 7.040 Å), and is 6.9 Å thick, with its lowest 44% of atoms held and Ni outermost. In rev-vdW-DF2 it had the lowest surface energy, by only 1 to 3%, of 57 endings of 9 low-index faces that aren't polar, each in its smallest cell, at chemical potentials midway between those of the film's equilibria with its two neighbouring solids. In rev-vdW-DF2's tests of this slab with Cl, CO and an adatom, a finer k-mesh than the energies' moved an energy of adsorption by up to 0.007 eV (0.5%), a wider cell (where the site was the same) by 0.009 eV (0.7%), and more held layers by 0.07 eV (5.0%), where the percentages are of those energies' mean size. The film is taken to be this form of the crystal, though it may grow in another, or be amorphous.", "method": "Plane-wave PAW DFT in our DFT code. rev-vdW-DF2 made the structures and vibrations, from starts that learned potentials proposed, and r²SCAN+rVV10, optB88-vdW and RPBE are single points on those structures. optB88-vdW is close kin to rev-vdW-DF2, so their agreement shows little, and RPBE has no dispersion, so it binds large fragments too weakly. A star marks what is adsorbed. Each fragment is alone in its cell on a clean face, where a film that grows is crowded and rough. Energies are electronic, with no zero-point energy unless they say so. The slab is Ni48Si24, with its lowest 32 atoms held, in a cell of 1.05 nm² by 22.5 Å, with a dipole correction. Its k-mesh is 2×2 shifted for structures and 3×3 for energies, which are extrapolated from a Gaussian smearing of 0.2 eV. Each energy had a search for lower electronic states. rev-vdW-DF2's also tested for a magnet, and the other methods have spin only where it found one. Wavenumbers are with the slab held still, so by the reduced mass the stretch of a bond to one of its atoms is too low, by up to about half where that atom is much the lighter. Reactants and products are each at their lowest found, and apart, from runs that aren't among those timed here. For a metal complex that any cycle doses, a whole silane, H2, O2, O3 and N2O, that is only among the forms in which it lands from the gas. Free molecules and solids were relaxed in rev-vdW-DF2 too, in cells and meshes of their own, and each method has one cutoff for them and the slab. Atoms count as bonded within 1.22 times the sum of their covalent radii plus 0.1 Å, and hollows of different stacking aren't told apart.", "search": "The learned potential PET-MAD began 18 scans and 40 guesses with the bonds half made, and refined the lowest, which it also tried at 24 other places. Another learned potential climbed from 32 copies of the lowest tops. DFT tried 3 of the lowest paths, and a lower one may exist. Moves between sites and conformers are taken to be faster than the step. One calculator jumped between all these structures, which is the likely cause of any warning on its trajectory's energy.", "known_errors": ["Against 15 barriers of small molecules on Ru, Rh, Ir and NiAl, derived from measurements (three are those of functionals that match molecular beams, one of them RPBE), the mean absolute error was 0.41 eV (46% of the mean size) in rev-vdW-DF2, 0.50 (55%) in r²SCAN+rVV10, 0.35 (39%) in optB88-vdW and 0.16 (18%) in RPBE. On average rev-vdW-DF2 put the 7 from the gas 0.56 eV (77%) too low, the 5 splittings on the surface 0.29 eV (31%) too low and the 3 recombinations 0.28 eV (22%) too high. In rev-vdW-DF2, 29 differences between them of over 0.2 eV (0.87 on average) were 58% off, and 86% had the right sign. So rev-vdW-DF2 missed our pass mark (0.2 eV and 25%, with differences under 50% off and 85% right in sign). RPBE met it. Trends between faces are barely tested. No measured case had a halogen, a precursor or a large ligand, or was on Mo or a silicide.", "A random 162 steps were searched again on PET-MAD alone, about three times as hard and from another seed. In rev-vdW-DF2 its top was over 0.1 eV lower (about 14% of a typical barrier) in 24, and that much higher in 11. Only 10 of the lower ones were converged saddles that lead to the products, and those were at most 0.5 eV lower.", "As a test of the program alone, VASP made r²SCAN+rVV10 single points on the same structures for 1099 steps of smaller fragments without spin. Its barriers differed from our DFT code's by a mean 0.004 eV (0.6% of their mean size), and by at most 0.03."], "outcome": "The top is a saddle that was converged on DFT's forces, with a negative curvature along its mode. DFT relaxations from its two sides gave the structures before and after it. Those could stop at 0.05 eV/Å, so either may be a shelf and no true minimum.", "top_above_the_reactants_eV": {"rev-vdW-DF2": 0.78, "r²SCAN+rVV10": 0.91, "optB88-vdW": 0.8, "RPBE": 0.86, "range": "0.13 eV, 16% of their mean size (0.13 eV without RPBE)"}, "top_above_the_free_molecule_eV": {"rev-vdW-DF2": -0.27, "r²SCAN+rVV10": -0.45, "optB88-vdW": -0.19, "RPBE": 0.43, "range": "0.88 eV, 263% of their mean size (0.26 eV without RPBE)", "signs": "differ, but only by RPBE's"}, "reaction_energy_eV": {"rev-vdW-DF2": 0.21, "r²SCAN+rVV10": 0.31, "optB88-vdW": 0.21, "RPBE": 0.17, "range": "0.14 eV, 62% of their mean size (0.10 eV without RPBE)", "signs": "agree"}, "rates": {"about": "By transition-state theory, at kT/h over the highest in free energy of the top and the two sides, with no tunnelling, diffusion or count of equivalent paths. Where two fragments meet, a constant is per site, and is to be multiplied by both coverages. The adsorbate's atoms vibrate harmonically on a rigid slab, with imaginary modes and those under 50 cm⁻¹ raised to that, which understates the entropy of what is loosely bound.", "°C": [200, 300, 400], "forward": {"rev-vdW-DF2_zero_point_change_to_the_top_eV": -0.04, "rev-vdW-DF2_prefactor_over_the_top_at_300_°C_per_s": "4.5e+12", "log10_rate_constant_per_s": {"rev-vdW-DF2": [4.8, 6.2, 7.2], "r²SCAN+rVV10": [3.4, 5.1, 6.2], "optB88-vdW": [4.5, 6.0, 7.0], "RPBE": [4.0, 5.5, 6.6], "range": [1.4, 1.1, 1.0], "range_without_RPBE": [1.4, 1.1, 1.0]}}, "backward": {"rev-vdW-DF2_zero_point_change_to_the_top_eV": -0.03, "rev-vdW-DF2_prefactor_over_the_top_at_300_°C_per_s": "2.8e+12", "log10_rate_constant_per_s": {"rev-vdW-DF2": [6.7, 7.7, 8.4], "r²SCAN+rVV10": [6.4, 7.5, 8.2], "optB88-vdW": [6.4, 7.5, 8.3], "RPBE": [5.5, 6.7, 7.6], "range": [1.2, 1.0, 0.8], "range_without_RPBE": [0.3, 0.2, 0.2]}}, "from_the_gas": {"about": "Of an ideal gas that is trapped at every collision, and then either leaves or takes this step, on 15 sites a nm².", "collisions_per_site_and_s_at_10_Pa": [8700.0, 7900.0, 7300.0], "log10_chance_per_collision": {"rev-vdW-DF2": [-0.8, -1.2, -1.5], "r²SCAN+rVV10": [0.0, -0.1, -0.3], "optB88-vdW": [-1.6, -1.9, -2.0], "RPBE": [-8.2, -7.3, -6.7], "range": [8.2, 7.2, 6.4], "range_without_RPBE": [1.6, 1.8, 1.7]}}}, "in_rev-vdW-DF2": {"apart": {"SiHF3*": "Si to 1 Ni; H to 1 Ni; F to 1 Ni", "F*": "F to 1 Si", "SiHF2*": "Si to 2 Ni; H to 1 Ni"}, "along_the_path": {"before": {"eV_against_the_top_on_the_structures_mesh": -0.7, "parting_Si2–F5_Å": 1.62, "bonded": "Si to 1 Ni; H to 1 Ni"}, "top": {"eV_against_the_top_on_the_structures_mesh": 0.0, "parting_Si2–F5_Å": 1.88, "bonded": "Si to 2 Ni; H to 1 Ni; F to 1 Si"}, "after": {"eV_against_the_top_on_the_structures_mesh": -0.44, "parting_Si2–F5_Å": 3.36, "bonded": "Si to 2 Ni; H to 1 Ni; F to 1 Si"}}, "at_the_top": {"bonds_to_the_slab_Å": {"Si2–Ni(s)": [2.3, 2.4], "H3–Ni(s)": [1.53], "F5–Si(s)": [2.01]}, "own_bonds_Å": {"F1–Si2": 1.6, "Si2–F4": 1.6, "Si2–F5": 1.88}, "bader_charge_e": -0.48, "bader_charges_e": {"F1": -0.85, "Si2": 2.37, "H3": -0.3, "F4": -0.85, "F5": -0.85}, "work_function_eV": {"clean": 4.95, "with_it": 5.59}, "d_band_centre_of_the_bonded_atoms_when_clean_eV": -1.48, "largest_move_of_a_slab_atom_Å": 0.2, "wavenumbers_cm-1": "144i 51 80 100 161 172 257 276 337 423 509 610 807 891 1768", "structure_Å": "F1 0.00 0.00 2.43; Si2 -0.96 0.88 1.50; H3 -2.28 -0.51 1.63; F4 -1.89 1.79 2.43; F5 0.33 2.24 1.38; Ni(s) -0.72 1.14 -0.77; Ni(s) -2.30 -0.54 0.10; Si(s) 0.88 2.82 -0.47"}}, "doubts": ["Some of these results are doubtful; see the notes after them."], "notes_on_the_results": {"doubts": ["On PET-MAD the molecule broke as it landed in 14 of 56 tries, so it probably also has a faster way to split than this one."]}, "run_times": ["a search for a fragment's poses with the learned potential PET-MAD (77 atoms): 440 s on 16 vCPUs (AMD EPYC).", "a search for a step's saddles with the learned potential PET-MAD (77 atoms): 1,475 s on 16 vCPUs (AMD EPYC).", "rev-vdW-DF2 search for a saddle and its ends in our DFT code, with the learned potential PET-MAD choosing the steps, 2 runs (77 atoms): 262 to 422 s each on 16 vCPUs (AMD EPYC).", "rev-vdW-DF2 relaxation of a slab in our DFT code (72 atoms): 23 s on 16 vCPUs (AMD EPYC).", "rev-vdW-DF2 single point on a slab in our DFT code, with a search for lower electronic states, 3 runs (72 to 77 atoms): 21 to 226 s each on 16 vCPUs (AMD EPYC).", "r²SCAN+rVV10 single point on a slab in our DFT code, with a search for lower electronic states, 2 runs (72 to 77 atoms): 89 to 115 s each on 16 vCPUs (AMD EPYC).", "optB88-vdW single point on a slab in our DFT code, with a search for lower electronic states, 2 runs (72 to 77 atoms): 32 to 38 s each on 16 vCPUs (AMD EPYC).", "RPBE single point on a slab in our DFT code, with a search for lower electronic states, 2 runs (72 to 77 atoms): 26 to 32 s each on 16 vCPUs (AMD EPYC).", "searches for saddles and their ends with a learned potential, and not DFT (77 atoms): 22 s on one shared H100.", "rev-vdW-DF2 force constants of an adsorbate by finite differences in our DFT code (77 atoms): 291 s on 16 vCPUs (AMD EPYC)."]}